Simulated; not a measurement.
{"formula": "CsScGeS3", "space_group": "P2_1/m", "property": "orbital make-up of the electronic states", "method": {"name": "r²SCAN+rVV10, with Löwdin's projections of the states", "program": "our DFT code", "known_error": "In our tests on 61 crystals, our DFT code and VASP agreed within 0.05 eV on a centre and 1 point on a share nine times in ten, but another choice of orbitals often changes a share by 10 to 60% of itself, and typically moves a centre by 0.1 eV, or by 0.3 for an early metal's d and 0.7 for a metal's p."}, "notes": ["Our DFT code projects the states on free atoms' orbitals, made orthogonal by Löwdin's method, and our own script averages over energy, so counts and shares are approximate.", "A shell's centre is the mean energy of the middle 80% of its filled states, over all its element's atoms, and its marks are the means around their 10% and 90% points. Its count includes its share of the bonds, so a formally empty shell has one too.", "Energies are from the valence-band top, and states are counted down to −17 eV. A shell may have gaps between its marks, so its centre is a mean and needn't be a level. Weight in a distant band can pull a mark far out, and the centre too.", "The shares of the highest filled and the lowest empty state are means over any states that are degenerate with them. Those within 0.3 eV can differ, since a flatter band nearby can outweigh that state.", "The rest of the states lies in shells that aren't named, such as most elements' outer s, or in no orbital, as between the atoms. Most metals' empty p shells aren't projected on, so their neighbours' counts and shares take in part of that weight.", "The empty d shell of Cs isn't projected on, so the other atoms' shares take in part of that weight.", "The d shell of Sc is wide enough to take in part of the neighbours' states, so its weight in the filled states can be too high.", "These states are calculated without spin–orbit coupling, which would split Cs 5p.", "The remaining notes are on the crystal's structure and ground state.", "The gap in r²SCAN+rVV10 is typically 20 to 30% too narrow, by our tests."], "values": {"filled_shells": {"Cs 5p": {"electrons_per_atom": 6.0, "centre_eV": -8.89, "lower_mark_eV": -9.5, "upper_mark_eV": -8.3}, "Sc 3d": {"electrons_per_atom": 1.6, "centre_eV": null, "lower_mark_eV": null, "upper_mark_eV": -1.8}, "Ge 4s": {"electrons_per_atom": 1.6, "centre_eV": -7.51, "lower_mark_eV": -13.6, "upper_mark_eV": -1.0}, "Ge 4p": {"electrons_per_atom": 2.2, "centre_eV": null, "lower_mark_eV": null, "upper_mark_eV": -1.4}, "S 3p": {"electrons_per_atom": 4.8, "centre_eV": -2.8, "lower_mark_eV": -4.9, "upper_mark_eV": -1.4}}, "shares_within_0.3_eV_of_the_valence_band_top_percent": {"S 3p": 52, "Ge 4s": 26, "Ge 4p": 12, "Sc 3d": 5, "the rest": 6}, "shares_within_0.3_eV_of_the_conduction_band_bottom_percent": {"Ge 4p": 34, "Sc 3d": 25, "S 3p": 13, "Ge 4s": 10, "the rest": 17}, "shares_of_the_highest_filled_state_percent": {"S 3p": 56, "Ge 4s": 25, "Ge 4p": 11, "Sc 3d": 3, "the rest": 5}, "shares_of_the_lowest_empty_state_percent": {"Ge 4p": 43, "S 3p": 12, "Ge 4s": 11, "Sc 3d": 8, "the rest": 27}}, "structure": {"cell": {"a": 8.677, "b": 3.768, "c": 10.745, "beta": 113.79}, "sites": [["Cs", "2e", 0.2236, 0.25, 0.2671], ["Sc", "2e", 0.6257, 0.25, 0.1509], ["Ge", "2e", 0.1343, 0.25, 0.5626], ["S", "2e", 0.1431, 0.25, 0.779], ["S", "2e", 0.5929, 0.25, 0.9059], ["S", "2e", 0.6693, 0.25, 0.408]], "relaxed_in": "r²SCAN+rVV10", "starting_structure": "a calculated one from the Open Quantum Materials Database"}, "ground_state": {"method": "r²SCAN+rVV10", "program": "our DFT code", "energy_above_hull_meV_per_atom": 30, "magnetic_order": "none"}, "notes_on_the_results": {"notes": ["Part of Sc 3d lies far down, among the s bands, which pull its lower mark down to −10.0 eV, and can pull its centre too, which comes out at −3.27 eV, so neither is given as a value.", "Part of Ge 4p lies far down, among the s bands, which pull its lower mark down to −13.0 eV, and can pull its centre too, which comes out at −4.93 eV, so neither is given as a value.", "The highest energy at which Cs 5p holds most of the states is −8.23 eV, with no empty range between that and the next filled states."]}, "run_times": {"this_property": ["Our DFT code, r²SCAN+rVV10 single point with density of states (12 atoms, 84 k-points, 630-point k-mesh for the density of states): 39 s on 16 vCPUs (Intel Xeon)."]}}